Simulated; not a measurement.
{"formula": "Ti4MoCo5", "space_group": "P4/mmm", "property": "orbital make-up of the electronic states", "method": {"name": "r²SCAN, with Löwdin's projections of the states", "program": "our DFT code", "known_error": "In our tests on 61 crystals, our DFT code and VASP agreed within 0.05 eV on a centre and 1 point on a share nine times in ten, but another choice of orbitals often changes a share by 10 to 60% of itself, and typically moves a centre by 0.1 eV, or by 0.3 for an early metal's d and 0.7 for a metal's p."}, "notes": ["Our DFT code projects the states on free atoms' orbitals, made orthogonal by Löwdin's method, and our own script averages over energy, so counts and shares are approximate.", "A shell's centre is the mean energy of the middle 80% of its filled states, over all its element's atoms, and its marks are the means around their 10% and 90% points. Its count includes its share of the bonds, so a formally empty shell has one too.", "Energies are from the Fermi level, and states are counted down to −12 eV, or −17 for Ti 3d and Mo 4d. A shell may have gaps between its marks, so its centre is a mean and needn't be a level. Weight in a distant band can pull a mark far out, and the centre too.", "Densities of states are of both spins, and are converged to about 5%, except beside narrow peaks and in dips. Those at the Fermi level are averaged over about 0.1 eV, so beside a steep edge they take in its tail.", "The rest of the states lies in shells that aren't named, such as most elements' outer s, or in no orbital, as between the atoms. Most metals' empty p shells aren't projected on, so their neighbours' counts and shares take in part of that weight.", "The remaining notes are on the crystal's structure and ground state.", "r²SCAN puts the magnetic metals Cr, Fe and Co too low in energy beside many of their compounds, so one that has been made can seem unstable, most of all where that element is among its competing phases.", "r²SCAN can give a metal moments that are too large, or that the real one lacks, and can choose the wrong order."], "values": {"filled_shells": {"Ti 3d": {"electrons_per_atom": 2.9, "centre_eV": -2.36, "lower_mark_eV": -4.3, "upper_mark_eV": -0.6}, "Mo 4d": {"electrons_per_atom": 5.4, "centre_eV": -2.88, "lower_mark_eV": -5.1, "upper_mark_eV": -0.7}, "Co 3d": {"electrons_per_atom": 7.7, "centre_eV": -2.77, "lower_mark_eV": -4.3, "upper_mark_eV": -1.5}}, "states_at_the_fermi_level_per_eV_per_atom": 0.56, "mean_states_per_eV_per_atom_in_ranges_from_the_fermi_level": {"−1.5 to 0 eV": 0.67, "−0.3 to 0 eV": 0.49, "0 to 0.3 eV": 0.68, "0 to 1.5 eV": 1.34}, "shares_at_the_fermi_level_percent": {"Ti 3d": 53, "Co 3d": 18, "Mo 4d": 14, "the rest": 15}, "states_at_the_fermi_level_per_eV_per_atom_of_its_element": {"Ti 3d": 0.74, "Mo 4d": 0.81, "Co 3d": 0.2}}, "structure": {"cell": {"a": 2.996, "c": 14.894}, "sites": [["Ti", "2g", 0, 0, 0.2001], ["Ti", "2g", 0, 0, 0.3999], ["Mo", "1a", 0, 0, 0], ["Co", "1d", 0.5, 0.5, 0.5], ["Co", "2h", 0.5, 0.5, 0.1006], ["Co", "2h", 0.5, 0.5, 0.299]], "relaxed_in": "r²SCAN", "starting_structure": "a calculated one from the Alexandria database"}, "ground_state": {"method": "r²SCAN", "program": "our DFT code", "energy_above_hull_meV_per_atom": 32, "magnetic_order": "ferromagnetic"}, "notes_on_the_results": {"notes": ["Within 1.5 eV of the Fermi level the density of states, per eV and atom and averaged over about 0.1 eV, is highest (2.79) at +1.20 eV. Within 1.5 eV of the Fermi level it is lowest (0.42) at −0.60 eV."]}, "run_times": {"this_property": ["Our DFT code, r²SCAN single point with density of states (10 atoms, 432 k-points, 2,420-point k-mesh for the density of states, spin-polarised): 39 s on 16 vCPUs (AMD EPYC)."]}}